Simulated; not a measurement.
{"material": "C2/m Nb₂Se(100) on P6₃/mmc Ti₃SiC₂(0001)", "family": "joints between two conductors", "design": {"substrate": "Ti3SiC2", "film": "Nb2Se", "fit": 1}, "method": "One abrupt interface between two stoichiometric slabs in vacuum, at 0 K, with the film strained to the substrate. Indices are on the axes of each space group's standard setting. Each crystal was relaxed beforehand in r²SCAN+rVV10 in VASP. The learned potential PET-MAD ranked its faces and endings, and with D3 chose the arrangement, and but for magnetic metals and some other magnets set the film's thinning and inner displacements and each slab's far face, which DFT holds as they are. r²SCAN+rVV10 in our DFT code (PAW, 480 eV, dipole correction) relaxed up to 6 Å on each side of the interface, and the same atoms of each slab alone, for up to three pairs of endings. The values are those of the pair with the highest work of separation less the cost of its two cuts, which is the potential's less what the bare slabs gain in DFT.", "check_against_measurements": {"summary": "The works were compared with published values for 30 pairs. The 6 pairs of solid elements, whose values rest on estimated surface energies, were 0.27 J/m² off (root mean square), but the 24 of a metal on a carbide, nitride or boride, mostly measured as liquid drops and then raised by 28% (the median by which the solid metals' calculated surface energies exceed their liquids' measured surface tensions), were 1.3 J/m² too high on average, and their differences hardly beat predicting none (1.15 against 1.26 J/m²). The work functions of 41 faces, nearly all of elements, were 0.31 eV off, and 0.11 eV too low on average. Works between other compounds, and the distance, are unchecked. About a fifth of the library was added after this comparison: most of its magnets, ordered alloys and semimetals, every crystal of over 24 atoms, and those with Pr, Nd or a noble gas.", "properties": {"work of separation": {"bar": "missed, with an error in a change of 1.18 J/m², against a bar of 0.45 and 1.44 for predicting no change", "least_change_taken_as_resolved": "1.45 J/m²"}, "contact potential": {"bar": "missed, with an error in a change of 0.41 eV, against a bar of 0.30 and 0.82 for predicting no change", "least_change_taken_as_resolved": "0.45 eV"}}}, "warnings": ["Nothing tests how far the two crystals would react in time, or whether this interface could be grown. Other faces, endings or oxygen contents can give very different values."], "substrate": {"formula": "Ti3SiC2", "space_group": "P6_3/mmc", "lattice_lengths_A": [3.066, 3.066, 17.651], "face": "(0001)", "cells_in_the_ending": 1, "outer_planes_before_relaxing": "Ti, C at 1.1 Å, Ti at 2.4 Å", "on_the_relaxed_bare_face": "each element's outermost atom lies at a depth of 0.0 Å for Ti, 1.0 Å for C and 6.7 Å for Si", "bare_work_function_eV": 4.83}, "film": {"formula": "Nb2Se", "space_group": "C2/m", "lattice_lengths_A": [13.995, 3.426, 9.312], "face": "(100)", "cells_in_the_ending": 1, "outer_planes_before_relaxing": "Nb₂Se, Se at 0.9 Å, Nb at 2.0 Å, Nb₂ at 2.4 Å", "on_the_relaxed_bare_face": "each element's outermost atom lies at a depth of 0.0 Å for Se and 0.2 Å for Nb", "note": "The lattice lengths are the unstrained crystal's, and the bare levels the strained film's.", "bare_work_function_eV": 4.0}, "fit": "3 cells of Nb₂Se(100) on 12 of Ti₃SiC₂(0001), with [001] along [1-210], in 97.7 Å² and 216 atoms; the film is strained by +3.3% and −1.2% in the plane and −0.8% along its normal", "values": {"work_of_separation_J_per_m2": 3.01, "shortest_distance_across_A": 2.47, "contact_potential_eV": -0.82}, "standard_errors": {}, "definitions": {"work_of_separation_J_per_m2": "The energy to part the interface into two relaxed slabs, with the film still strained.", "shortest_distance_across_A": "The shortest distance between an atom of the substrate and one of the film.", "contact_potential_eV": "The film's work function less the substrate's, on the bare faces that join."}, "search": ["the learned potential PET-MAD, with D3's dispersion, relaxed 32 placings of 2 pairs of endings, and has a work of separation of 3.59 J/m² for this one", "Ti₃SiC₂ ends, before relaxing and in one cell of its face, in Ti, C at 1.1 Å, Ti at 2.4 Å", "Nb₂Se ends, before relaxing and in one cell of its face, in Nb₂Se, Se at 0.9 Å, Nb at 2.0 Å, Nb₂ at 2.4 Å"], "other_endings": ["in the same DFT with Ti₃SiC₂ ending in Si, Ti at 2.0 Å, which ranks 0.43 J/m² behind: contact potential −0.97 eV and work of separation 2.32 J/m², with a bare work function of 4.97 eV for Ti₃SiC₂ and Nb–Si nearest across (its joined cell's furthest atom, of Si, moved 1.63 Å; less sure, for a rearranged joined cell and a rearranged bare slab)"], "bonding": "shortest distance across 2.47 Å (Se–Ti, the film's atom first); contacts within 1.17 times their covalent radii and 0.7 Å of both atoms' shortest: Se–Ti 11.3 per nm² at 2.47–2.89 Å, Nb–Ti 12.3 per nm² at 2.70–3.28 Å", "structure": {"cell_A": [[-4.599, -7.966, 0.0], [9.198, -5.311, 0.0], [0.0, 0.0, 43.2]], "symbols": "Si Ti C Ti C Ti Si Ti C Ti C Ti Si Ti C Ti C Ti Si Ti C Ti C Ti Si Ti C Ti C Ti Si Ti C Ti C Ti Si Ti C Ti C Ti Si Ti C Ti C Ti Si Ti C Ti C Ti Si Ti C Ti C Ti Si Ti C Ti C Ti Si Ti C Ti C Ti Si Ti C Ti C Ti Si Ti C Ti C Ti Si Ti C Ti C Ti Si Ti C Ti C Ti Si Ti C Ti C Ti Si Ti C Ti C Ti Si Ti C Ti C Ti Si Ti C Ti C Ti Si Ti C Ti C Ti Si Ti C Ti C Ti Si Ti C Ti C Ti Si Ti C Ti C Ti Se Nb Nb Se Nb Nb Nb Nb Se Nb Nb Se Se Nb Nb Se Nb Nb Nb Nb Se Nb Nb Se Se Nb Nb Se Nb Nb Nb Nb Se Nb Nb Se Se Nb Nb Se Nb Nb Nb Nb Se Nb Nb Se Se Nb Nb Se Nb Nb Nb Nb Se Nb Nb Se Se Nb Nb Se Nb Nb Nb Nb Se Nb Nb Se", "substrate_atoms": 144, "positions_from_the_learned_potential_A": [[-1.53, -7.96, 6.77], [-1.53, -6.19, 8.91], [0.0, -7.08, 10.02], [-1.53, -7.97, 11.3], [-1.53, -6.2, 12.59], [-0.0, -7.08, 13.7], [-1.53, -7.97, 15.72], [-0.0, -7.08, 17.74], [-1.53, -6.2, 18.85], [-1.52, -7.97, 20.14], [-0.01, -7.07, 21.47], [-1.58, -6.19, 22.53], [6.14, -10.61, 6.77], [6.13, -8.85, 8.91], [-1.53, -4.43, 10.02], [6.13, -10.62, 11.3], [6.13, -8.85, 12.59], [-1.53, -4.43, 13.7], [-3.07, -5.31, 15.72], [-1.53, -4.43, 17.74], [6.12, -8.85, 18.84], [6.12, -10.62, 20.13], [-1.53, -4.41, 21.45], [6.13, -8.86, 22.49], [3.07, -10.61, 6.77], [3.07, -8.85, 8.91], [4.6, -9.74, 10.02], [3.07, -10.62, 11.3], [3.07, -8.85, 12.59], [4.6, -9.74, 13.7], [3.07, -10.62, 15.72], [4.6, -9.74, 17.74], [3.06, -8.85, 18.85], [3.07, -10.61, 20.14], [4.58, -9.73, 21.48], [3.0, -8.93, 22.6], [1.54, -7.96, 6.77], [1.53, -6.19, 8.91], [3.07, -7.08, 10.02], [1.53, -7.97, 11.3], [1.53, -6.2, 12.59], [3.07, -7.08, 13.7], [1.53, -7.97, 15.72], [3.07, -7.08, 17.74], [1.53, -6.2, 18.85], [1.52, -7.96, 20.16], [3.04, -7.12, 21.49], [1.54, -6.18, 22.51], [0.0, -5.3, 6.77], [0.0, -3.54, 8.91], [1.53, -4.43, 10.02], [0.0, -5.31, 11.3], [-0.0, -3.54, 12.59], [1.53, -4.43, 13.7], [-0.0, -5.31, 15.72], [1.53, -4.43, 17.74], [0.0, -3.55, 18.84], [-0.01, -5.32, 20.14], [1.55, -4.44, 21.43], [0.03, -3.47, 22.42], [7.67, -7.96, 6.77], [7.67, -6.19, 8.91], [0.0, -1.77, 10.02], [7.67, -7.97, 11.3], [7.67, -6.2, 12.59], [-0.0, -1.77, 13.7], [-1.53, -2.66, 15.72], [-0.0, -1.77, 17.74], [7.67, -6.2, 18.83], [7.65, -7.97, 20.11], [-0.02, -1.75, 21.37], [7.6, -6.13, 22.45], [4.6, -7.96, 6.77], [4.6, -6.19, 8.91], [6.13, -7.08, 10.02], [4.6, -7.97, 11.3], [4.6, -6.2, 12.59], [6.13, -7.08, 13.7], [4.6, -7.97, 15.72], [6.13, -7.08, 17.74], [4.6, -6.2, 18.84], [4.57, -7.97, 20.15], [6.11, -7.1, 21.37], [4.6, -6.21, 22.48], [3.07, -5.3, 6.77], [3.07, -3.54, 8.91], [4.6, -4.43, 10.02], [3.07, -5.31, 11.3], [3.07, -3.54, 12.59], [4.6, -4.43, 13.7], [3.07, -5.31, 15.72], [4.6, -4.43, 17.74], [3.07, -3.55, 18.84], [3.07, -5.32, 20.12], [4.64, -4.46, 21.38], [3.16, -3.57, 22.46], [1.54, -2.65, 6.77], [-3.07, -8.85, 8.91], [3.07, -1.77, 10.02], [1.53, -2.65, 11.3], [1.53, -0.89, 12.59], [-1.53, -9.74, 13.7], [1.53, -2.66, 15.72], [-1.53, -9.74, 17.74], [-3.06, -8.85, 18.84], [1.55, -2.66, 20.11], [3.07, -1.79, 21.39], [1.52, -0.92, 22.49], [4.6, -13.27, 6.77], [4.6, -11.51, 8.91], [-3.07, -7.08, 10.02], [4.6, -13.28, 11.3], [4.6, -11.51, 12.59], [-3.07, -7.08, 13.7], [0.0, 0.0, 15.72], [-3.07, -7.08, 17.74], [4.6, -11.5, 18.84], [-4.59, -7.96, 20.12], [-3.03, -7.09, 21.4], [4.65, -11.55, 22.51], [6.14, -5.3, 6.77], [1.53, -11.51, 8.91], [7.67, -4.43, 10.02], [6.13, -5.31, 11.3], [6.13, -3.54, 12.59], [3.07, -12.39, 13.7], [6.13, -5.31, 15.72], [3.07, -12.39, 17.74], [1.54, -11.51, 18.84], [6.14, -5.31, 20.11], [3.09, -12.37, 21.38], [1.57, -11.48, 22.48], [0.0, -10.61, 6.77], [0.0, -8.85, 8.91], [1.53, -9.74, 10.02], [0.0, -10.62, 11.3], [-0.0, -8.85, 12.59], [1.53, -9.74, 13.7], [4.6, -2.66, 15.72], [1.53, -9.74, 17.74], [0.0, -8.85, 18.84], [0.02, -10.62, 20.13], [1.52, -9.71, 21.43], [-0.09, -8.85, 22.53], [4.14, -10.62, 36.43], [-4.52, -7.91, 36.29], [6.64, -6.26, 35.96], [-1.99, -3.53, 35.58], [-3.17, -5.59, 34.48], [3.34, -12.02, 34.11], [5.26, -5.13, 33.82], [5.63, -8.02, 33.53], [4.45, -10.1, 32.5], [-4.15, -7.32, 31.72], [6.91, -5.78, 31.68], [4.39, -6.61, 31.57], [2.82, -9.4, 29.47], [3.37, -12.0, 29.36], [5.23, -5.15, 29.33], [5.8, -7.7, 28.59], [4.63, -9.8, 27.46], [-4.2, -7.32, 27.25], [6.95, -5.81, 27.01], [4.27, -6.86, 26.62], [3.12, -8.88, 25.37], [3.59, -11.45, 25.04], [5.56, -4.66, 24.83], [6.14, -7.21, 24.58], [1.08, -8.85, 36.43], [1.62, -11.45, 36.29], [3.58, -4.49, 35.96], [4.14, -7.07, 35.58], [2.96, -9.13, 34.48], [0.28, -10.25, 34.11], [2.19, -3.36, 33.82], [2.56, -6.25, 33.53], [1.39, -8.33, 32.5], [1.99, -10.87, 31.72], [3.85, -4.01, 31.68], [1.33, -4.84, 31.57], [-0.24, -7.63, 29.47], [0.31, -10.23, 29.36], [2.17, -3.38, 29.33], [2.77, -5.94, 28.6], [1.58, -8.01, 27.46], [1.95, -10.88, 27.2], [3.83, -3.99, 27.0], [1.22, -5.18, 26.6], [0.05, -7.19, 25.27], [0.68, -9.79, 25.01], [2.36, -2.73, 24.85], [3.02, -5.37, 24.54], [-1.99, -7.08, 36.43], [-1.45, -9.68, 36.29], [0.51, -2.72, 35.96], [1.07, -5.3, 35.58], [-0.11, -7.36, 34.48], [-2.79, -8.48, 34.11], [-0.88, -1.59, 33.82], [-0.5, -4.48, 33.53], [-1.68, -6.56, 32.5], [-1.08, -9.1, 31.72], [0.78, -2.24, 31.68], [-1.74, -3.07, 31.57], [-3.31, -5.86, 29.47], [-2.76, -8.46, 29.36], [-0.9, -1.61, 29.33], [-0.33, -4.17, 28.52], [-1.51, -6.3, 27.45], [-1.08, -9.11, 27.21], [0.8, -2.19, 27.01], [7.19, -8.7, 26.59], [6.12, -10.57, 24.65], [-2.5, -7.79, 25.02], [-0.46, -1.14, 24.84], [-0.08, -3.77, 24.85]], "relaxed_positions_A": [[-1.53, -7.96, 6.77], [-1.53, -6.19, 8.91], [0.0, -7.08, 10.02], [-1.53, -7.97, 11.3], [-1.53, -6.2, 12.59], [0.0, -7.08, 13.7], [-1.53, -7.97, 15.72], [0.0, -7.08, 17.74], [-1.53, -6.19, 18.85], [-1.53, -7.96, 20.12], [-0.01, -7.07, 21.48], [-1.59, -6.2, 22.5], [6.14, -10.61, 6.77], [6.13, -8.85, 8.91], [-1.53, -4.43, 10.02], [6.13, -10.62, 11.3], [6.13, -8.85, 12.59], [-1.53, -4.43, 13.7], [-3.07, -5.31, 15.72], [-1.53, -4.43, 17.74], [6.13, -8.85, 18.85], [6.13, -10.61, 20.11], [-1.53, -4.41, 21.45], [6.13, -8.85, 22.49], [3.07, -10.61, 6.77], [3.07, -8.85, 8.91], [4.6, -9.74, 10.02], [3.07, -10.62, 11.3], [3.07, -8.85, 12.59], [4.6, -9.74, 13.7], [3.07, -10.62, 15.72], [4.6, -9.74, 17.74], [3.06, -8.85, 18.85], [3.07, -10.61, 20.12], [4.58, -9.73, 21.47], [3.0, -8.92, 22.57], [1.54, -7.96, 6.77], [1.53, -6.19, 8.91], [3.07, -7.08, 10.02], [1.53, -7.97, 11.3], [1.53, -6.2, 12.59], [3.07, -7.08, 13.7], [1.53, -7.97, 15.72], [3.07, -7.08, 17.74], [1.53, -6.2, 18.85], [1.53, -7.97, 20.14], [3.04, -7.11, 21.49], [1.54, -6.18, 22.5], [0.0, -5.3, 6.77], [0.0, -3.54, 8.91], [1.53, -4.43, 10.02], [0.0, -5.31, 11.3], [0.0, -3.54, 12.59], [1.53, -4.43, 13.7], [0.0, -5.31, 15.72], [1.53, -4.43, 17.74], [-0.0, -3.54, 18.84], [-0.0, -5.31, 20.12], [1.55, -4.44, 21.42], [0.05, -3.46, 22.43], [7.67, -7.96, 6.77], [7.67, -6.19, 8.91], [0.0, -1.77, 10.02], [7.67, -7.97, 11.3], [7.67, -6.2, 12.59], [0.0, -1.77, 13.7], [-1.53, -2.66, 15.72], [0.0, -1.77, 17.74], [7.66, -6.19, 18.83], [7.66, -7.96, 20.11], [-0.01, -1.74, 21.37], [7.62, -6.14, 22.45], [4.6, -7.96, 6.77], [4.6, -6.19, 8.91], [6.13, -7.08, 10.02], [4.6, -7.97, 11.3], [4.6, -6.2, 12.59], [6.13, -7.08, 13.7], [4.6, -7.97, 15.72], [6.13, -7.08, 17.74], [4.59, -6.2, 18.84], [4.58, -7.97, 20.14], [6.12, -7.08, 21.38], [4.62, -6.18, 22.48], [3.07, -5.3, 6.77], [3.07, -3.54, 8.91], [4.6, -4.43, 10.02], [3.07, -5.31, 11.3], [3.07, -3.54, 12.59], [4.6, -4.43, 13.7], [3.07, -5.31, 15.72], [4.6, -4.43, 17.74], [3.07, -3.54, 18.84], [3.07, -5.32, 20.11], [4.63, -4.45, 21.37], [3.14, -3.54, 22.46], [1.54, -2.65, 6.77], [-3.07, -8.85, 8.91], [3.07, -1.77, 10.02], [1.53, -2.65, 11.3], [1.53, -0.89, 12.59], [-1.53, -9.74, 13.7], [1.53, -2.66, 15.72], [-1.53, -9.74, 17.74], [-3.06, -8.85, 18.84], [1.55, -2.65, 20.09], [3.07, -1.78, 21.38], [1.54, -0.92, 22.49], [4.6, -13.27, 6.77], [4.6, -11.51, 8.91], [-3.07, -7.08, 10.02], [4.6, -13.28, 11.3], [4.6, -11.51, 12.59], [-3.07, -7.08, 13.7], [0.0, 0.0, 15.72], [-3.07, -7.08, 17.74], [4.6, -11.5, 18.84], [-4.59, -7.96, 20.1], [-3.05, -7.08, 21.39], [4.63, -11.55, 22.49], [6.14, -5.3, 6.77], [1.53, -11.51, 8.91], [7.67, -4.43, 10.02], [6.13, -5.31, 11.3], [6.13, -3.54, 12.59], [3.07, -12.39, 13.7], [6.13, -5.31, 15.72], [3.07, -12.39, 17.74], [1.54, -11.5, 18.84], [6.13, -5.31, 20.1], [3.08, -12.37, 21.38], [1.56, -11.5, 22.48], [0.0, -10.61, 6.77], [0.0, -8.85, 8.91], [1.53, -9.74, 10.02], [0.0, -10.62, 11.3], [0.0, -8.85, 12.59], [1.53, -9.74, 13.7], [4.6, -2.66, 15.72], [1.53, -9.74, 17.74], [0.0, -8.85, 18.85], [0.01, -10.62, 20.11], [1.52, -9.72, 21.42], [-0.07, -8.86, 22.51], [4.12, -10.65, 36.51], [-4.54, -7.94, 36.37], [6.63, -6.29, 36.04], [-2.01, -3.56, 35.66], [-3.19, -5.62, 34.56], [3.33, -12.05, 34.19], [5.24, -5.16, 33.9], [5.61, -8.05, 33.61], [4.43, -10.13, 32.58], [-4.16, -7.35, 31.8], [6.89, -5.81, 31.76], [4.38, -6.64, 31.65], [2.81, -9.43, 29.55], [3.36, -12.02, 29.44], [5.21, -5.18, 29.41], [5.78, -7.73, 28.66], [4.61, -9.82, 27.53], [-4.2, -7.34, 27.27], [6.94, -5.8, 27.08], [4.26, -6.88, 26.68], [3.1, -8.89, 25.45], [3.55, -11.46, 25.08], [5.59, -4.68, 24.85], [6.14, -7.21, 24.62], [1.06, -8.88, 36.51], [1.6, -11.48, 36.37], [3.56, -4.52, 36.04], [4.12, -7.1, 35.66], [2.94, -9.16, 34.56], [0.26, -10.28, 34.19], [2.17, -3.39, 33.9], [2.54, -6.28, 33.61], [1.37, -8.36, 32.58], [1.97, -10.89, 31.8], [3.83, -4.04, 31.76], [1.31, -4.87, 31.65], [-0.26, -7.66, 29.55], [0.29, -10.25, 29.44], [2.15, -3.4, 29.41], [2.75, -5.96, 28.66], [1.56, -8.05, 27.55], [1.94, -10.9, 27.25], [3.86, -3.99, 27.06], [1.2, -5.17, 26.67], [-0.0, -7.21, 25.47], [0.66, -9.79, 25.06], [2.31, -2.76, 24.9], [3.02, -5.36, 24.59], [-2.01, -7.11, 36.51], [-1.47, -9.71, 36.37], [0.49, -2.75, 36.04], [1.05, -5.33, 35.66], [-0.13, -7.39, 34.56], [-2.81, -8.51, 34.19], [-0.9, -1.62, 33.9], [-0.52, -4.51, 33.61], [-1.7, -6.59, 32.58], [-1.1, -9.12, 31.8], [0.76, -2.27, 31.76], [-1.76, -3.1, 31.65], [-3.33, -5.89, 29.55], [-2.78, -8.48, 29.44], [-0.92, -1.63, 29.41], [-0.34, -4.19, 28.62], [-1.53, -6.31, 27.58], [-1.1, -9.15, 27.27], [0.79, -2.22, 27.08], [7.21, -8.71, 26.65], [6.12, -10.61, 24.59], [-2.53, -7.84, 25.04], [-0.46, -1.17, 24.89], [-0.11, -3.82, 24.86]], "largest_force_eV_per_A": 0.038}, "run_times": ["structure search with the learned potential PET-MAD and D3 (216 atoms): 517 s on 16 vCPUs (AMD EPYC).", "r²SCAN+rVV10 relaxation of a slab in our DFT code, 5 runs (72 to 216 atoms): 120 to 860 s each on 16 vCPUs (AMD EPYC, Intel Xeon).", "r²SCAN+rVV10 single point of a slab in our DFT code, 2 runs (216 atoms): 262 to 473 s each on 60 vCPUs (AMD EPYC, Intel Xeon).", "r²SCAN+rVV10 single point of a slab in our DFT code, 3 runs (72 to 144 atoms): 164 to 389 s each on 16 vCPUs (Intel Xeon)."]}